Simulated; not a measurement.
{"material": "monolayer Sb₂Te₃ on W(110)", "family": "contacts to monolayer semiconductors", "design": {"channel": "Sb2Te3", "contact": "W", "face": null}, "method": "r²SCAN+rVV10 with PAW at 420 eV and 0.1 eV of Gaussian smearing relaxes one sheet on a slab at least 6.5 Å thick, from a structure that the learned potential PET-MAD has chosen and relaxed. A metal's values are the mean of two thicknesses. The free sheet's band edges are HSE06's, with spin–orbit shifts from r²SCAN in VASP.", "check_against_measurements": {"summary": "Against published spectra of 18 monolayers on clean conductors (such as those of Bruix et al.), hole barriers were 0.20 eV off (root mean square, and 0.64 at worst), and the change from one channel to another 0.13 eV off, while three monolayer transistors' electron barriers (Xing et al. and Liu et al.) were 0.16 to 0.63 eV under the calculated ones. The change from one contact to another is much less sure: in those spectra it was 0.23 eV off, no better than predicting no change (0.20), and in devices, mostly of thicker flakes that were calculated as one sheet, it was 0.34 eV off against 0.42, a gain that rests on one laboratory's series, with only 5 of 14 large calculated changes measured at half their size or more. One more measured contact gave no result, as its relaxation didn't settle. A later comparison, with one spectrum each of MoSSe, WSSe, PtTe₂, phosphorene, arsenene and PbI₂ (such as that of Sakano et al.), was worse: their hole barriers were 0.38 eV off (0.73 for phosphorene), and a change of channel 0.41 eV, against 0.73 for predicting none. Beyond those, only the dichalcogenides of Mo and W, PtSe₂, InSe and GaSe were compared. The other properties, the metallic compounds and most of the other contacts weren't.", "properties": {"electron barrier": {"bar": "missed, with an error of 0.23 eV in a change of contact in spectra, against 0.20 for predicting no change, though it met the bar in devices and, over all the spectra, for a change of channel", "least_change_taken_as_resolved": "0.45 eV"}, "hole barrier": {"bar": "missed, with an error of 0.23 eV in a change of contact in spectra, against 0.20 for predicting no change, though it met the bar in devices and, over all the spectra, for a change of channel", "least_change_taken_as_resolved": "0.45 eV"}}, "failed": {"a barrier's change between two contacts, against spectra": "an error in a change of 0.23 eV, against a bar of 0.40 and 0.20 for predicting no change, though it beat that against devices"}}, "no_result": "The atoms were still rearranging after 58 steps of relaxation.", "run_times": ["starting structure from the learned potential PET-MAD, 2 runs (125 to 145 atoms): 135 to 144 s each on 16 vCPUs (AMD EPYC).", "r²SCAN+rVV10 relaxation in our DFT code, 6 runs (125 to 145 atoms): 3,635 to 4,927 s each on 60 vCPUs (AMD EPYC, Intel Xeon)."]}